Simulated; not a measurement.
{"formula": "BaGdO2", "space_group": "R-3m", "property": "phonon-limited electrical resistivity", "method": {"name": "Harmonic phonons and their coupling to each spin's electrons by linear response in PBEsol, without spin–orbit coupling, and then the Boltzmann equation with the spins held in the ground state's order, whose result our own script scales to the converged plasma energies", "program": "dft", "known_error": "It leaves out magnons and disorder of the spins, and in our tests it gave 0.24 to 0.79 times the measured resistivities of seven magnets that are ordered at 300 K, and Fe's current a polarisation of 21%, against 77% measured in a film (arXiv:2412.20531), but no crystal in those tests has f electrons among its bands."}, "notes": ["The mesh of phonons stands for a supercell 12 Å wide.", "The resistivity that is given without an axis is the inverse of the conductivity's mean over directions, any mean free path is a mean too, and each plasma energy a root mean square.", "Magnons and disorder of the spins are left out. They add to the resistivity and mix the two spins' currents, the more so the nearer the ordering temperature is, which isn't calculated here. PBEsol treats the f electrons of Gd as ordinary band electrons, which is wrong where they are nearly localised.", "A magnet's phonons are interpolated plainly, with no correction from the mesh for the Fermi surface, which can put λ a fifth or more off.", "These numbers are for spins that are held in order, which can itself make directions differ. If the real crystal orders only below 300 K, or not at all, then at 300 K its current isn't polarised, and any disordered moments may scatter more than the phonons do.", "It's in PBEsol since we don't run r²SCAN's linear response on magnets.", "The remaining notes are on the crystal's structure and ground state.", "Without a U, r²SCAN can turn an insulating oxide or halide with moments into a metal.", "r²SCAN can choose the wrong magnetic order in a metal."], "caution": "Some of these results are doubtful; see the notes after them.", "values": {"resistivity_300K_microohm_cm": 24, "principal_resistivity_300K_microohm_cm": [19, 20, 56], "current_weighted_mean_free_path_300K_nm": 7.6, "size_of_the_currents_spin_polarisation_percent": 0, "carriers_by_spin": {"each": {"plasma_energy_eV": 2.8, "states_at_fermi_level_per_eV_per_atom": 0.19, "electron_phonon_coupling_lambda": 0.34, "transport_electron_phonon_coupling": 0.34}}}, "structure": {"cell": {"a": 3.581, "c": 18.751}, "sites": [["Ba", "3a", 0, 0, 0], ["Gd", "3b", 0, 0, 0.5], ["O", "6c", 0, 0, 0.2296]], "relaxed_in": "r²SCAN", "starting_structure": "a calculated one from the Alexandria database"}, "ground_state": {"method": "r²SCAN", "program": "dft", "energy_above_hull_meV_per_atom": 90, "magnetic_order": "antiferromagnetic"}, "notes_on_the_results": {"notes": ["The values aren't for the structure given, but for the one to which it relaxes again in PBEsol, where its volume is 3.3% smaller. The moments within its atoms' spheres are 2% below the ground state's.", "The two spins conduct alike along every direction, so the current isn't polarised.", "Any mean free path isn't scaled to the converged plasma energies, and its convergence wasn't checked. With an eighth of the points on the mesh for the Fermi surface, the resistivity differs by up to 4%. For a spin that carries much of the current, the density of states on the mesh for the Fermi surface is 3% below the converged one, so λ is probably about as much too low. The phonons' own mesh wasn't refined. At q = (0, 0, 1.5), q = (0, 0.25, 0.5), q = (0, 0.25, −1), q = (0.5, 0, 0.5), q = (0.5, 0, −1) and q = (0.5, −0.25, 1.5) in the reciprocal axes of the cell that is given, where a distortion would double the magnetic cell, the phonons are merely interpolated, so an instability there could be missed."]}, "run_times": {"this_property": ["PBEsol single point (8 atoms, 72 k-points, spin-polarised): 9 s on 4 vCPUs (Intel Xeon).", "PBEsol single point (8 atoms, 672 k-points, spin-polarised): 9 s on 16 vCPUs (Intel Xeon).", "PBEsol relaxation (8 atoms, 280 k-points, spin-polarised, 6 steps): 8 s on 16 vCPUs (AMD EPYC).", "PBEsol DFPT electron–phonon coupling with its ground state and Boltzmann resistivity (8 atoms, 324 k-points, 12-point q-mesh, 6,144-point fine k- and q-mesh, spin-polarised): 46 min on 60 vCPUs (Intel Xeon).", "Together these used 46 vCPU-hours."]}}